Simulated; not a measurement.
{"formula": "TlSr2YCu2O7", "space_group": "P4/mmm", "property": "a calculation that gave no result", "of": {"calculation": "magnetocrystalline anisotropy", "settings": {"functional": "r2SCAN", "self-consistent": false}}, "method": {"name": "magnetocrystalline anisotropy, for the crystal as relaxed in r²SCAN+U (U = 3 eV on Cu)", "program": "dft"}, "notes": ["The remaining notes are on the crystal's structure and ground state.", "In our tests on ten oxides and oxychlorides of divalent Cu, the gap in r²SCAN with a U missed measured ones by 0.4 eV on average, and was from 1.0 too narrow to 0.4 too wide.", "r²SCAN+U can choose the wrong magnetic order, or give one to a crystal that really has none.", "Where Cu is beyond divalent, the gap and the moments can be false: r²SCAN with a U gave both to LaCuO₃, whose films are paramagnetic metals (Wang et al., arXiv:2504.07369, 2025)."], "structure": {"cell": {"a": 3.798, "c": 11.995}, "sites": [["Tl", "1a", 0, 0, 0], ["Sr", "2h", 0.5, 0.5, 0.2079], ["Y", "1d", 0.5, 0.5, 0.5], ["Cu", "2g", 0, 0, 0.3628], ["O", "1c", 0.5, 0.5, 0], ["O", "2g", 0, 0, 0.1725], ["O", "4i", 0, 0.5, 0.3796]], "relaxed_in": "r²SCAN+U (U = 3 eV on Cu)", "starting_structure": "a calculated one from the Materials Project"}, "ground_state": {"method": "r²SCAN+U", "program": "dft", "energy_above_hull_meV_per_atom": 0, "magnetic_order": "antiferromagnetic"}, "notes_on_the_results": {"notes": ["The anisotropy is not settled, since the spins' response to spin–orbit coupling could not be solved in second variation. Self-consistent runs, which don't need that response, weren't made."]}, "run_times": {"this_calculation": ["r²SCAN single point with force-theorem magnetic anisotropy, stopped by an error (26 atoms, 36 k-points, spin-polarised): 34 s on 16 vCPUs (AMD EPYC).", "r²SCAN single point (26 atoms, 36 k-points, spin-polarised): 34 s on 4 vCPUs (AMD EPYC).", "r²SCAN single point (26 atoms, 75 k-points, spin-polarised): 15 s on 16 vCPUs (AMD EPYC).", "pymatgen, Ewald sums of magnetic dipoles: 1 s on 4 vCPUs (Intel Xeon).", "Together these used 15 vCPU-minutes."]}}